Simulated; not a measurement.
{"formula": "Sr3AlSn2", "space_group": "Pnma", "property": "magnetic ground state among collinear orders", "method": {"name": "r²SCAN", "program": "dft", "known_error": "On metals with no moment on V to Ni or in an f shell in our tests, it told rightly whether a magnet has a net moment or is an antiferromagnet in 4 of 7, gave moments to 7 of 18 that have no magnetic order, and made weak magnets' moments several times too large. Its competing phases and elements may have used any of our builds. Put on one zero, their energies agreed within 0.13 meV per atom in nine of ten, but about one magnetic run in fifty ended in another state."}, "notes": ["The moments are spins alone, and a site's is that within a sphere whose radius is about 0.4 of its atom's shortest bond.", "The values leave out spin–orbit coupling."], "caution": "Some of these results are doubtful; see the notes after them.", "structure": {"cell": {"a": 13.07, "b": 4.701, "c": 13.483}, "sites": [["Sr", "4c", 0.0668, 0.25, 0.1167], ["Sr", "4c", 0.1987, 0.25, 0.8006], ["Sr", "4c", 0.3752, 0.25, 0.0554], ["Al", "4c", 0.1387, 0.25, 0.3589], ["Sn", "4c", 0.3044, 0.25, 0.4855], ["Sn", "4c", 0.4693, 0.25, 0.8167]], "relaxed_in": "r²SCAN", "starting_structure": "a calculated one from the Alexandria database"}, "values": {"magnetic_order": "antiferromagnetic", "kind_of_order_is_decided_in_this_method": true, "net_moment_μB_per_formula_unit": 0.0, "site_moments_μB": {"Al": [0.06, -0.06]}, "list_of_orders": [{"order": "the ground state's order", "energy_meV_per_magnetic_atom": -17.8}, {"order": "parallel spins", "energy_meV_per_magnetic_atom": 0}, {"order": "no moments", "energy_meV_per_magnetic_atom": 10.3}]}, "ground_state": {"method": "r²SCAN", "program": "dft", "energy_above_hull_meV_per_atom": 51}, "notes_on_the_results": {"notes": ["By their coarse meshes of k-points, the list's energies can be several meV off.", "Spins are opposed in all of the Al–Al pairs at 4.70 Å and in half at 5.76 Å. The spins form (011) layers 1.0 to 3.5 Å apart, two up and two down. Only some starts reach its moments, and DFT often gives such a metal moments that the real one lacks, so this one's may not be real.", "This is the lowest state found from 11 collinear starts. The list's distances and energies, per Al, are from rougher runs with fewer k-points, on the structure relaxed from parallel spins. With the two compared states relaxed and with the full k-points, this state lies 17.7 meV per Al below parallel spins. Most of the moment lies outside the spheres of the atoms that count as magnetic, so these energies aren't couplings between those atoms' spins."]}}